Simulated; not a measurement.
{"series": "The cleavage of hcp Co", "what_changes": "the plane", "about": "These values are gathered from the members' own records, and the series may have further members that aren't given here. A pair of members is compared in the methods that have both. The methods disagree on it if two put it in opposite orders, each by more than any stated margin, and it's otherwise too close to tell if one is within that margin. Signs are counted likewise. A percentage is null where the mean size is within the margin. Agreement between methods doesn't show that they're right.", "quantities": [{"quantity": "the lowest relaxed work of separation, in J/m²", "methods_and_checks": ["The work of separation is the energy to part the crystal at a cut, per unit area, and so is the sum of the two new faces' energies. The rigid one moves the two sides apart with no atom relaxed, and the traction is its slope with the opening. PBEsol relaxed a member in VASP 6.6.1 (a patched build), and any other functional is a single point on its structures, strained to its own lattice but for HSE06 and r²SCAN+rVV10. The main method missed its check against published measurements, most of them taken from abstracts or at second hand: Griffith's toughness was off by 64% (1.3 MPa√m) at the median of 12 measured planes of metallic crystals, and too low in 9, as plastic flow adds to the real one, and the order was right in 60% of the pairs whose measurements differ by over 30%. The plane of lowest toughness was one that is seen to cleave most readily in 36 of 47 crystals."], "members": [{"member": "(0 0 0 1)", "PBEsol": 5.08, "r2SCAN": 4.39, "RPBE": 3.78, "r2SCAN+rVV10": 5.08}, {"member": "(1 0 -1 0)", "PBEsol": 5.41, "r2SCAN": 4.72, "RPBE": 4.05, "r2SCAN+rVV10": 5.42}, {"member": "(1 0 -1 1)", "PBEsol": 5.74, "r2SCAN": 5.05, "RPBE": 4.34, "r2SCAN+rVV10": 5.75}, {"member": "(0 1 -1 2)", "PBEsol": 6.01, "r2SCAN": 5.26, "RPBE": 4.53, "r2SCAN+rVV10": 5.96}, {"member": "(1 1 -2 0)", "PBEsol": 5.91, "r2SCAN": 4.92, "RPBE": 4.41, "r2SCAN+rVV10": 5.62}, {"member": "(1 1 -2 2)", "PBEsol": 6.18, "r2SCAN": 5.36, "RPBE": 4.67, "r2SCAN+rVV10": 6.07}, {"member": "(1 0 -1 4)", "note": "No wider cell was searched.", "PBEsol": 5.92, "r2SCAN": 5.18, "RPBE": 4.44, "r2SCAN+rVV10": 5.89}], "agreement": {"margin": 0.03, "all methods": {"on_each_member's_sign": {"agree": 7, "disagree": 0}, "on_each_pair's_order": {"agree": 19, "disagree": 1, "too_close_to_tell": 1}}, "r2SCAN against PBEsol": {"on_each_member's_sign": {"agree": 7, "disagree": 0}, "on_each_pair's_order": {"agree": 19, "disagree": 1, "too_close_to_tell": 1}, "mean_difference": -0.767, "mean_absolute_difference_as_percent_of_the_mean_size": 13.3, "mean_absolute_difference_in_changes_between_members_as_percent_of_their_mean_size": 26.1}, "RPBE against PBEsol": {"on_each_member's_sign": {"agree": 7, "disagree": 0}, "on_each_pair's_order": {"agree": 20, "disagree": 0, "too_close_to_tell": 1}, "mean_difference": -1.43, "mean_absolute_difference_as_percent_of_the_mean_size": 24.9, "mean_absolute_difference_in_changes_between_members_as_percent_of_their_mean_size": 21.2}, "r2SCAN+rVV10 against PBEsol": {"on_each_member's_sign": {"agree": 7, "disagree": 0}, "on_each_pair's_order": {"agree": 19, "disagree": 1, "too_close_to_tell": 1}, "mean_difference": -0.0657, "mean_absolute_difference_as_percent_of_the_mean_size": 1.2, "mean_absolute_difference_in_changes_between_members_as_percent_of_their_mean_size": 25.4}}}, {"quantity": "the rigid work of separation, in J/m²", "methods_and_checks": ["The work of separation is the energy to part the crystal at a cut, per unit area, and so is the sum of the two new faces' energies. The rigid one moves the two sides apart with no atom relaxed, and the traction is its slope with the opening. PBEsol relaxed a member in VASP 6.6.1 (a patched build), and any other functional is a single point on its structures, strained to its own lattice but for HSE06 and r²SCAN+rVV10. The main method missed its check against published measurements, most of them taken from abstracts or at second hand: Griffith's toughness was off by 64% (1.3 MPa√m) at the median of 12 measured planes of metallic crystals, and too low in 9, as plastic flow adds to the real one, and the order was right in 60% of the pairs whose measurements differ by over 30%. The plane of lowest toughness was one that is seen to cleave most readily in 36 of 47 crystals."], "members": [{"member": "(0 0 0 1)", "PBEsol": 5.15, "r2SCAN": 4.56, "RPBE": 3.86, "r2SCAN+rVV10": 5.26}, {"member": "(1 0 -1 0)", "PBEsol": 5.48, "r2SCAN": 4.8, "RPBE": 4.11, "r2SCAN+rVV10": 5.5}, {"member": "(1 0 -1 1)", "PBEsol": 5.78, "r2SCAN": 5.07, "RPBE": 4.38, "r2SCAN+rVV10": 5.78}, {"member": "(0 1 -1 2)", "PBEsol": 6.16, "r2SCAN": 5.37, "RPBE": 4.65, "r2SCAN+rVV10": 6.09}, {"member": "(1 1 -2 0)", "PBEsol": 6.09, "r2SCAN": 5.12, "RPBE": 4.58, "r2SCAN+rVV10": 5.83}, {"member": "(1 1 -2 2)", "PBEsol": 6.37, "r2SCAN": 5.55, "RPBE": 4.83, "r2SCAN+rVV10": 6.27}, {"member": "(1 0 -1 4)", "note": "No wider cell was searched.", "PBEsol": 6.12, "r2SCAN": 5.38, "RPBE": 4.61, "r2SCAN+rVV10": 6.11}], "agreement": {"margin": 0.03, "all methods": {"on_each_member's_sign": {"agree": 7, "disagree": 0}, "on_each_pair's_order": {"agree": 19, "disagree": 0, "too_close_to_tell": 2}}, "r2SCAN against PBEsol": {"on_each_member's_sign": {"agree": 7, "disagree": 0}, "on_each_pair's_order": {"agree": 19, "disagree": 0, "too_close_to_tell": 2}, "mean_difference": -0.757, "mean_absolute_difference_as_percent_of_the_mean_size": 12.9, "mean_absolute_difference_in_changes_between_members_as_percent_of_their_mean_size": 28.0}, "RPBE against PBEsol": {"on_each_member's_sign": {"agree": 7, "disagree": 0}, "on_each_pair's_order": {"agree": 20, "disagree": 0, "too_close_to_tell": 1}, "mean_difference": -1.45, "mean_absolute_difference_as_percent_of_the_mean_size": 24.6, "mean_absolute_difference_in_changes_between_members_as_percent_of_their_mean_size": 21.3}, "r2SCAN+rVV10 against PBEsol": {"on_each_member's_sign": {"agree": 7, "disagree": 0}, "on_each_pair's_order": {"agree": 19, "disagree": 0, "too_close_to_tell": 2}, "mean_difference": -0.0443, "mean_absolute_difference_as_percent_of_the_mean_size": 1.4, "mean_absolute_difference_in_changes_between_members_as_percent_of_their_mean_size": 26.5}}}, {"quantity": "the peak of the rigid traction, in GPa", "methods_and_checks": ["The work of separation is the energy to part the crystal at a cut, per unit area, and so is the sum of the two new faces' energies. The rigid one moves the two sides apart with no atom relaxed, and the traction is its slope with the opening. PBEsol relaxed a member in VASP 6.6.1 (a patched build), and any other functional is a single point on its structures, strained to its own lattice but for HSE06 and r²SCAN+rVV10. The main method missed its check against published measurements, most of them taken from abstracts or at second hand: Griffith's toughness was off by 64% (1.3 MPa√m) at the median of 12 measured planes of metallic crystals, and too low in 9, as plastic flow adds to the real one, and the order was right in 60% of the pairs whose measurements differ by over 30%. The plane of lowest toughness was one that is seen to cleave most readily in 36 of 47 crystals."], "members": [{"member": "(0 0 0 1)", "PBEsol": 36.3, "r2SCAN": 34.6, "RPBE": 28.7, "r2SCAN+rVV10": 36.6}, {"member": "(1 0 -1 0)", "PBEsol": 37.5, "r2SCAN": 32.0, "RPBE": 29.0, "r2SCAN+rVV10": 34.1}, {"member": "(1 0 -1 1)", "PBEsol": 38.9, "r2SCAN": 32.3, "RPBE": 30.1, "r2SCAN+rVV10": 34.4}, {"member": "(0 1 -1 2)", "PBEsol": 37.7, "r2SCAN": 31.7, "RPBE": 29.3, "r2SCAN+rVV10": 33.8}, {"member": "(1 1 -2 0)", "PBEsol": 37.7, "r2SCAN": 29.6, "RPBE": 29.1, "r2SCAN+rVV10": 31.7}, {"member": "(1 1 -2 2)", "PBEsol": 38.4, "r2SCAN": 31.8, "RPBE": 30.0, "r2SCAN+rVV10": 34.0}, {"member": "(1 0 -1 4)", "note": "No wider cell was searched.", "PBEsol": 37.2, "r2SCAN": 33.8, "RPBE": 29.1, "r2SCAN+rVV10": 35.9}], "agreement": {"margin": 0.3, "all methods": {"on_each_member's_sign": {"agree": 7, "disagree": 0}, "on_each_pair's_order": {"agree": 3, "disagree": 10, "too_close_to_tell": 8}}, "r2SCAN against PBEsol": {"on_each_member's_sign": {"agree": 7, "disagree": 0}, "on_each_pair's_order": {"agree": 4, "disagree": 10, "too_close_to_tell": 7}, "mean_difference": -5.41, "mean_absolute_difference_as_percent_of_the_mean_size": 14.4, "mean_absolute_difference_in_changes_between_members_as_percent_of_their_mean_size": 256.7}, "RPBE against PBEsol": {"on_each_member's_sign": {"agree": 7, "disagree": 0}, "on_each_pair's_order": {"agree": 13, "disagree": 0, "too_close_to_tell": 8}, "mean_difference": -8.34, "mean_absolute_difference_as_percent_of_the_mean_size": 22.1, "mean_absolute_difference_in_changes_between_members_as_percent_of_their_mean_size": 45.2}, "r2SCAN+rVV10 against PBEsol": {"on_each_member's_sign": {"agree": 7, "disagree": 0}, "on_each_pair's_order": {"agree": 4, "disagree": 10, "too_close_to_tell": 7}, "mean_difference": -3.31, "mean_absolute_difference_as_percent_of_the_mean_size": 9.0, "mean_absolute_difference_in_changes_between_members_as_percent_of_their_mean_size": 252.9}}}, {"quantity": "Griffith's toughness at its least, in MPa√m", "methods_and_checks": ["The work of separation is the energy to part the crystal at a cut, per unit area, and so is the sum of the two new faces' energies. The rigid one moves the two sides apart with no atom relaxed, and the traction is its slope with the opening. PBEsol relaxed a member in VASP 6.6.1 (a patched build), and any other functional is a single point on its structures, strained to its own lattice but for HSE06 and r²SCAN+rVV10. The main method missed its check against published measurements, most of them taken from abstracts or at second hand: Griffith's toughness was off by 64% (1.3 MPa√m) at the median of 12 measured planes of metallic crystals, and too low in 9, as plastic flow adds to the real one, and the order was right in 60% of the pairs whose measurements differ by over 30%. The plane of lowest toughness was one that is seen to cleave most readily in 36 of 47 crystals."], "members": [{"member": "(0 0 0 1)", "PBEsol": 1.38}, {"member": "(1 0 -1 0)", "PBEsol": 1.34}, {"member": "(1 0 -1 1)", "PBEsol": 1.37}, {"member": "(0 1 -1 2)", "PBEsol": 1.41}, {"member": "(1 1 -2 0)", "PBEsol": 1.4}, {"member": "(1 1 -2 2)", "PBEsol": 1.42}, {"member": "(1 0 -1 4)", "note": "No wider cell was searched.", "PBEsol": 1.44}]}]}